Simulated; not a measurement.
{"formula": "MnTe2", "space_group": "R-3m", "property": "orbital make-up of the electronic states", "method": {"name": "r²SCAN+rVV10, with Löwdin's projections of the states", "program": "our DFT code", "known_error": "In our tests on 61 crystals, our DFT code and VASP agreed within 0.05 eV on a centre and 1 point on a share nine times in ten, but another choice of orbitals often changes a share by 10 to 60% of itself, and typically moves a centre by 0.1 eV, or by 0.3 for an early metal's d and 0.7 for a metal's p."}, "notes": ["Our DFT code projects the states on free atoms' orbitals, made orthogonal by Löwdin's method, and our own script averages over energy, so counts and shares are approximate.", "A shell's centre is the mean energy of the middle 80% of its filled states, over all its element's atoms, and its marks are the means around their 10% and 90% points. Its count includes its share of the bonds, so a formally empty shell has one too.", "Energies are from the Fermi level, and states are counted down to −12 eV, or −17 for Te 5s and Te 5p. A shell may have gaps between its marks, so its centre is a mean and needn't be a level. Weight in a distant band can pull a mark far out, and the centre too.", "Densities of states are of both spins, and are converged to about 5%, except beside narrow peaks and in dips. Those at the Fermi level are averaged over about 0.1 eV, so beside a steep edge they take in its tail.", "The rest of the states lies in shells that aren't named, such as most elements' outer s, or in no orbital, as between the atoms. Most metals' empty p shells aren't projected on, so their neighbours' counts and shares take in part of that weight.", "These states are calculated without spin–orbit coupling, which would split Te 5p.", "The remaining notes are on the crystal's structure and ground state.", "r²SCAN+rVV10 can give a metal moments that are too large, or that the real one lacks, and can choose the wrong order.", "r²SCAN's large moments on Mn made several metals' volumes over 5% too large in our tests."], "caution": "The crystal's structure or ground state is in some doubt; see the notes after the results.", "values": {"filled_shells": {"Mn 3d": {"electrons_per_atom": 5.5, "centre_eV": -3.47, "lower_mark_eV": -4.7, "upper_mark_eV": -1.9}, "Te 5s": {"electrons_per_atom": 1.9, "centre_eV": -11.32, "lower_mark_eV": -12.3, "upper_mark_eV": -8.2}, "Te 5p": {"electrons_per_atom": 4.4, "centre_eV": -2.91, "lower_mark_eV": -5.0, "upper_mark_eV": -0.9}}, "states_at_the_fermi_level_per_eV_per_atom": 0.45, "mean_states_per_eV_per_atom_in_ranges_from_the_fermi_level": {"−1.5 to 0 eV": 0.46, "−0.3 to 0 eV": 0.38, "0 to 0.3 eV": 0.45, "0 to 1.5 eV": 0.67}, "shares_at_the_fermi_level_percent": {"Te 5p": 75, "Mn 3d": 19, "Te 5s": 2, "the rest": 4}, "states_at_the_fermi_level_per_eV_per_atom_of_its_element": {"Mn 3d": 0.26, "Te 5s": 0.011, "Te 5p": 0.5}}, "structure": {"cell": {"a": 3.852, "c": 18.844}, "sites": [["Mn", "3a", 0, 0, 0], ["Te", "6c", 0, 0, 0.2516]], "relaxed_in": "r²SCAN+rVV10", "starting_structure": "a calculated one from the Open Quantum Materials Database"}, "ground_state": {"method": "r²SCAN+rVV10", "program": "our DFT code", "energy_above_hull_meV_per_atom": 12, "magnetic_order": "ferromagnetic"}, "notes_on_the_results": {"notes": ["Within 1.5 eV of the Fermi level the density of states, per eV and atom and averaged over about 0.1 eV, is highest (1.33) at the upper end of that range. Within 1.5 eV of the Fermi level it is lowest (0.33) at −0.40 eV.", "The remaining notes are on the crystal's structure and ground state.", "The crystal's relaxation began in space group C2/m with 3 atoms in the primitive cell, and ended within 0.03 Å of the higher symmetry of space group R-3m.", "The crystal lies 12 meV per atom above another structure of this formula, one built by analogy with a form of VTe₂, in space group P-3m1.", "Another structure of this formula, a measured one (COD 1011352) in space group Pa-3, lies 7 meV per atom below the crystal."]}, "run_times": {"this_property": ["Our DFT code, r²SCAN+rVV10 single point with density of states (3 atoms, 726 k-points, 4,851-point k-mesh for the density of states, spin-polarised): 34 s on 16 vCPUs (Intel Xeon)."]}}